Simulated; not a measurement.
{"formula": "BaYCuTe2S", "space_group": "Cmcm", "property": "band gap under pressure", "method": {"name": "r²SCAN+rVV10, from cells of slightly less and more volume with the shape and atoms relaxed, at 0 K", "program": "dft", "known_error": "In our tests of r²SCAN on nine mostly stiff crystals without moments, the gap's dE/d ln V was on average 1.0 eV from the measured one and its dE/dP 7 meV per GPa, though a soft crystal's error per GPa can be many times that."}, "notes": ["The slopes leave out spin–orbit coupling, which can change them.", "The remaining notes are on the crystal's structure and ground state.", "r²SCAN+rVV10 puts Cu's and Ag's filled d levels too high, so such a compound's gap is typically 0.6 to 1.1 eV too narrow, and can close.", "With spin–orbit coupling a gap in r²SCAN+rVV10 is usually too narrow, so it needn't be nearer the real one than the gap without."], "caution": "Some of these results are doubtful; see the notes after them.", "structure": {"cell": {"a": 4.253, "b": 14.665, "c": 10.612}, "sites": [["Ba", "4c", 0, 0.2783, 0.25], ["Y", "4a", 0, 0, 0], ["Cu", "4c", 0, 0.5241, 0.25], ["Te", "8f", 0, 0.3586, 0.5625], ["S", "4c", 0, 0.9431, 0.25]], "relaxed_in": "r²SCAN+rVV10", "starting_structure": "a calculated one from the Open Quantum Materials Database"}, "values": {"gap_slope_with_pressure_meV_per_GPa": -56.3, "gap_slope_with_log_volume_eV": 2.85, "least_direct_gap_slope_with_log_volume_eV": 0.98, "hydrostatic_bulk_modulus_GPa": 50.7}, "ground_state": {"method": "r²SCAN+rVV10", "program": "dft", "energy_above_hull_meV_per_atom": 14, "band_gap_eV": 0.77, "band_gap_with_spin_orbit_eV": 0.65, "magnetic_order": "none"}, "notes_on_the_results": {"notes": ["With 2% less and more volume (steps of 0.02 in ln V), and the shape and atoms relaxed, the pressure changes by +1.06 and −0.97 GPa, which is a bulk modulus of 50.7 GPa. Each 1% of volume changes a by 0.35%, b by 0.39% and c by 0.25%.", "The r²SCAN+rVV10 gap changes by −59 meV when squeezed and by +56 meV when stretched, so dE/d ln V is 2.85 eV and dE/dP is −56.3 meV per GPa.", "The least direct gap changes by −20 meV when squeezed and by +20 meV when stretched, so its dE/d ln V is 0.98 eV and its dE/dP is −19.4 meV per GPa.", "A slope of under 1 eV in the volume is within the method's error, so even its sign is unsure."]}, "run_times": {"this_property": ["r²SCAN+rVV10 relaxation in a fixed cell, 6 runs (12 atoms, 120 k-points): from 9 s (1 step) to 19 s (5 steps) on 16 vCPUs (AMD EPYC), summing to 87 s.", "r²SCAN+rVV10 single point with band energies, 3 runs (12 atoms, bands at 54 k-points): from 10 s (96 k-points) to 11 s (80 k-points) on 16 vCPUs (AMD EPYC), summing to 31 s.", "Together these used 31 vCPU-minutes."]}}